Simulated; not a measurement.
{"material": "amorphous Zn₇₀Si₃₀ oxide", "nominal_atomic_percent": {"O": 56.52, "Si": 13.04, "Zn": 30.43}, "how_its_cells_were_made": "The learned potential PET-MAD-S 1.6 cooled 6 melts of about 100 atoms (starting temperature 3200 to 3800 K) at 71 to 84 K/ps, with its pressure corrected to DFT's, to 45% of their starting temperature, and then to 300 K in a few ps. VASP, in r²SCAN+rVV10 without spin, then relaxed each glass's atoms and volume at 0 K. Springs kept the hot anions from pairing. So fast a quench leaves more disorder than a real glass has, and the composition may really crystallise or unmix.", "cell": "Number 5 of 6. One cell's values scatter about the glass's.", "atoms_in_the_cell": {"O": 57, "Si": 13, "Zn": 31}, "structure": {"method": "A learned potential's quench, last relaxed in r²SCAN+rVV10 by our DFT code.", "cubic_cell_side_angstrom": 10.712, "positions_angstrom": {"O": [[10.03, 10.28, 9.77], [6.79, 6.41, 9.42], [6.86, 1.38, 0.54], [2.27, 0.71, 9.74], [9.5, 3.27, 6.21], [8.19, 0.69, 3.51], [2.12, 1.99, 2.37], [6.68, 9.88, 8.3], [4.79, 7.63, 7.68], [8.96, 10.19, 1.54], [0.05, 1.78, 4.03], [4.15, 7.95, 2.42], [2.62, 8.2, 5.74], [2.38, 5.72, 4.91], [3.44, 5.4, 9.73], [8.47, 5.5, 5.06], [0.18, 7.32, 5.74], [5.45, 4.55, 3.71], [3.98, 10.48, 1.5], [3.54, 2.95, 4.78], [0.49, 4.1, 2.89], [3.58, 10.2, 7.85], [8.97, 4.41, 10.62], [4.11, 10.49, 4.39], [1.33, 5.88, 0.69], [4.5, 2.58, 0.81], [1.25, 3.83, 7.14], [8.23, 7.76, 6.82], [6.57, 9.58, 2.5], [8.68, 8.59, 3.72], [7.98, 8.64, 10.37], [1.31, 7.37, 3.39], [8.19, 0.84, 7.05], [5.84, 7.24, 4.53], [4.43, 4.65, 7.26], [9.83, 5.11, 8.06], [1.37, 8.16, 8.68], [4.87, 8.46, 10.66], [3.37, 4.9, 1.8], [10.39, 8.23, 0.67], [1.11, 10.15, 3.41], [7.61, 3.49, 2.37], [6.54, 9.8, 5.68], [10.06, 10.49, 5.49], [6.95, 6.45, 1.99], [2.25, 8.81, 0.66], [1.86, 3.53, 10.52], [7.26, 4.33, 7.21], [3.29, 2.22, 7.8], [4.88, 1.0, 9.53], [10.34, 2.09, 1.38], [5.69, 1.34, 6.76], [10.2, 2.54, 8.72], [6.18, 3.32, 9.47], [1.76, 0.7, 5.68], [5.59, 1.99, 3.28], [7.32, 3.05, 4.93]], "Si": [[6.51, 3.32, 3.51], [8.1, 9.89, 2.93], [10.4, 3.68, 7.56], [8.11, 4.14, 5.86], [0.57, 0.34, 4.64], [9.31, 9.33, 0.2], [2.59, 4.93, 0.33], [3.81, 8.87, 1.13], [1.62, 7.16, 4.98], [5.66, 2.16, 10.45], [0.56, 2.55, 2.66], [3.5, 0.9, 8.67], [6.74, 0.07, 6.95]], "Zn": [[3.1, 10.04, 5.96], [7.86, 4.73, 9.09], [5.01, 9.21, 8.91], [0.98, 7.23, 10.24], [6.2, 7.89, 6.3], [1.63, 5.56, 2.81], [2.7, 1.85, 0.49], [5.1, 5.91, 8.64], [0.84, 8.67, 2.14], [9.41, 8.72, 5.56], [3.82, 3.23, 2.78], [2.19, 2.54, 6.07], [9.57, 6.32, 6.64], [2.88, 7.83, 7.65], [4.82, 1.47, 5.05], [5.73, 0.53, 1.92], [5.67, 3.13, 7.57], [9.36, 0.83, 8.53], [8.76, 1.35, 5.23], [2.82, 4.08, 8.36], [6.56, 7.5, 0.42], [4.0, 4.81, 5.39], [5.28, 9.01, 3.92], [7.65, 6.87, 3.86], [7.69, 8.05, 8.59], [5.06, 6.28, 2.83], [8.45, 1.78, 1.69], [10.57, 3.42, 10.58], [2.85, 0.22, 3.01], [8.0, 5.06, 1.3], [1.33, 9.78, 9.72]]}}, "density": {"method": "The volume that VASP's r²SCAN+rVV10 gave after the learned potential's quench.", "known_error": "It was 4% from the measured density (root mean square) in 45 oxide glasses and dense films.", "g_per_cm3": 4.46}, "thermal_conductivity": {"method": "Calculated by the harmonic theory of Allen and Feldman, in r²SCAN+rVV10 without spin, by our plane-wave PAW DFT code. That relaxed the cell's atoms again at its volume, to 0.003 eV/Å, and found its force constants by perturbation theory, at 500 eV and Γ. They were interpolated to 4×4×4 wavevectors, with the long-ranged forces of the Born charges. A mode's diffusivity sums its couplings to the others by the heat flux, and we gave that sum's delta function a Gaussian's standard deviation of 1.1 meV, which is four spacings of the lower half of the modes. The modes have Bose–Einstein statistics, and the structure is frozen at every temperature. Anharmonicity, the long free paths of sound waves, any electrons' heat and a film's interfaces are left out.", "known_error": "It usually reads low, and it failed its check on films. For about 55 bulk oxide glasses at room temperature, it gave a median 0.8 of the measured value, and 0.65 to 1.1 for eight in ten. About a quarter of those were measured as diffusivities, which we multiplied by our own heat capacities. For 19 oxide and nitride films the median was 0.8 too, but that range was 0.5 to 1.6, and it predicted the changes between one laboratory's films no better than assuming none. In–Zn and In–Ga–Zn oxides read 0.45 to 0.75, and no oxide of Hf or Zr could be checked. Other temperatures are nearly unchecked, and the cold values can be much lower still, as Si₃N₄'s was at 100 K.", "at_300_k_w_per_m_k": 0.669, "along_x_y_and_z_at_300_k_w_per_m_k": [0.642, 0.635, 0.73], "by_temperature_w_per_m_k": {"100 K": 0.401, "150 K": 0.512, "200 K": 0.583, "250 K": 0.632, "300 K": 0.669, "400 K": 0.716, "500 K": 0.745, "600 K": 0.763}}, "dielectric_response": {"method": "Perturbation theory in r²SCAN+rVV10 by our DFT code, on a shifted 2×2×2 mesh, with the ions' part from the harmonic modes at Γ. One soft mode can dominate that part in a cell.", "known_error": "These weren't themselves checked against measurements. In 356 oxide cells both constants were a median 2% above those of a method in VASP, whose static constant erred by about 25% against measured oxides. That one was 1.6 to 1.8 times too high for five of nine films with much La or Zr, and only 0.4 to 0.6 of the four highest measured constants, those of Nb₂O₅, SrTa₂O₆, LaLuO₃ and a bismuth borate.", "electronic_dielectric_constant": 3.23, "static_dielectric_constant": 9.54, "mean_born_charges_e": {"O": -1.85, "Si": 3.15, "Zn": 2.09}}, "run_times": ["r²SCAN+rVV10 relaxation, perturbation theory with a field and Allen–Feldman sums in our DFT code (101 atoms): 691 s on 16 vCPUs (AMD EPYC)."]}